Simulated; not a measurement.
{"formula": "Cu2ZrIn", "space_group": "Fm-3m", "property": "electron–phonon coupling and superconductivity", "method": {"name": "Harmonic phonons and their coupling to the electrons by linear response in r²SCAN, without spin–orbit coupling, and then the isotropic Eliashberg equations, with an assumed μ* of 0.13, the conventional value (arXiv:cond-mat/9604124), which we take at the phonons' root mean square energy", "program": "dft", "known_error": "In our tests on 39 superconductors it gave 0.3 to 5.5 times the measured transition temperature, and typically 1.3 times, on 20 its λ was typically 1.5 times the value inferred from experiment, and a few metals that hardly superconduct, or don't, got transitions of up to 12 K."}, "notes": ["The mesh of phonons stands for a supercell 14 Å wide. The electrons' smearing of 0.4 eV, with which the phonons were calculated, can hide a weak charge-density wave. For the sums over the Fermi surface, the phonons and their coupling were interpolated onto a much denser mesh.", "A transition temperature of zero means that none was found down to 0.1 K."], "caution": "Some of these results are doubtful; see the notes after them.", "values": {"electron_phonon_coupling_lambda": 0.32, "lambda_by_the_element_that_moves": {"Cu": 0.16, "Zr": 0.08, "In": 0.08}, "three_lowest_branches_share_of_lambda_percent": 50, "most_strongly_coupled_share_of_the_zone_that_gives_half_of_lambda_percent": 39, "superconducting_temperature_K": 0.0, "superconducting_temperature_at_other_mu_star_K": {"0.10": 0.1, "0.16": 0}, "superconducting_temperature_anisotropic_K": 0.0, "sommerfeld_coefficient_with_phonon_enhancement_mJ_per_K2_per_mol_of_formula_units": 4.0, "states_of_both_spins_at_fermi_level_per_eV_per_atom": 0.32, "plasma_energy_eV": 5.2, "root_mean_square_fermi_speed_1e6_m_per_s": 0.73, "coupling_weighted_logarithmic_mean_phonon_energy_meV": 13, "coupling_weighted_root_mean_square_phonon_energy_meV": 15, "lambda_times_mean_square_phonon_energy_meV2": 74, "phonon_energy_below_which_half_of_lambda_lies_meV": 12, "highest_phonon_energy_meV": 27}, "structure": {"cell": {"a": 6.386}, "sites": [["Cu", "8c", 0.25, 0.25, 0.25], ["Zr", "4a", 0, 0, 0], ["In", "4b", 0.5, 0.5, 0.5]], "relaxed_in": "r²SCAN", "starting_structure": "a measured one from the Crystallography Open Database"}, "ground_state": {"method": "r²SCAN", "program": "dft", "energy_above_hull_meV_per_atom": 0, "magnetic_order": "none"}, "notes_on_the_results": {"notes": ["With an eighth of the points on the mesh for the Fermi surface, λ comes out 1% higher. The full mesh's density of states is within 3% of the converged one. The phonons' own mesh wasn't refined. The phonons were calculated directly at none of the wavevectors that would double the primitive cell, so an instability there could be missed."]}, "run_times": {"this_property": ["r²SCAN single point (4 atoms, 5×5×5 k-mesh): 8 s on 4 vCPUs (Intel Xeon).", "r²SCAN relaxation (4 atoms, 8×8×8 k-mesh, 4 steps): 11 s on 4 vCPUs (AMD EPYC 7R43).", "r²SCAN relaxation (4 atoms, 15×15×15 k-mesh, 2 steps): 3 s on one H100 GPU.", "r²SCAN DFPT electron–phonon coupling with its ground state, Boltzmann resistivity and Eliashberg equations (4 atoms, 9×9×9 k-mesh, 3×3×3 q-mesh, 22×22×22 fine k- and q-mesh): 31 min on 16 vCPUs (Intel Xeon).", "Together these used 8.3 vCPU-hours and 3 s of an H100."]}}